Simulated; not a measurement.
{"formula": "Sr2In2Bi2P", "space_group": "C2/m", "property": "plasma frequency and Fermi velocity", "method": {"name": "r²SCAN+rVV10", "program": "The DFT code and BoltzTraP2 26.3.1", "known_error": "In our tests on 28 metals, its plasma frequencies missed the measured ones by 13% in the median and were mostly too high, most of all in the magnets Fe and FeSn, at 1.7 and 2.6 times the measured."}, "notes": ["BoltzTraP2 interpolated the bands from 5969 irreducible k-points. The sums over the Fermi surface are at 300 K, without spin–orbit coupling. The plasma frequency is Drude's, unscreened. All electrons are taken to have one mean free path λ, which isn't calculated. Correlations that make electrons heavier are left out."], "structure": {"cell": {"a": 12.749, "b": 4.268, "c": 8.467, "beta": 111.81}, "sites": [["Sr", "4i", 0.4901, 0, 0.7428], ["In", "4i", 0.2177, 0, 0.1033], ["Bi", "4i", 0.2014, 0, 0.6062], ["P", "2a", 0, 0, 0]], "relaxed_in": "r²SCAN+rVV10", "starting_structure": "a calculated one from the Alexandria database"}, "values": {"plasma_frequency_eV": 4.37, "rms_fermi_velocity_1e5_m_per_s": 9.08, "resistivity_times_mean_free_path_1e-16_ohm_m2": 24.6, "lowest_plasma_frequency_eV": 1.1, "highest_plasma_frequency_eV": 5.49, "resistivity_times_mean_free_path_along_best_axis_1e-16_ohm_m2": 16.0, "resistivity_times_mean_free_path_along_worst_axis_1e-16_ohm_m2": 301}, "ground_state": {"method": "r²SCAN+rVV10", "program": "dft", "energy_above_hull_meV_per_atom": 85, "magnetic_order": "none"}, "notes_on_the_results": {"notes": ["The plasma frequency is 5.49 eV along b, 5.09 along c and 1.10 normal to the bc plane, with a root mean square of 4.37. On their own k-mesh, these sums have 0.27 states per eV and atom at the Fermi level.", "The resistivity times λ is 16.0 × 10⁻¹⁶ Ω m² along b, 17.8 along c and 301 normal to the bc plane, with a harmonic mean of 24.6."]}, "run_times": {"this_property": ["r²SCAN+rVV10 single point with band energies, 10 runs (7 atoms, 240 k-points): from 10 s (bands at 320 k-points) to 54 s (bands at 2,985 k-points) on 16 vCPUs (AMD EPYC), summing to 3.8 min.", "BoltzTraP2, band interpolation and Boltzmann transport, 4 runs (7 atoms, 3 bands): from 4 s (109 irreducible k-points) to 23 s (2,108 irreducible k-points) on 4 vCPUs (AMD EPYC), summing to 36 s.", "BoltzTraP2, band interpolation and Boltzmann transport (7 atoms, 3 bands, 5,969 irreducible k-points): 85 s on 32 vCPUs (AMD EPYC).", "Together these used 1.8 vCPU-hours."]}}